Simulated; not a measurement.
{"formula": "La4MgZn2Ga", "space_group": "R-3m", "property": "optical response and colour of a metal", "method": {"name": "r²SCAN", "program": "dft", "known_error": "In our tests on 21 metals, its reflectance near 633 nm missed the measured one by 4 percentage points in the median, but by 19 to 28 in copper, TiN and AuAl₂, and in an earlier test by 38 in VN."}, "notes": ["The spectrum is that of independent particles, without local fields or spin–orbit coupling. The free electrons' damping isn't calculated, but taken as 0.1 eV. The transitions between bands are smeared by 0.1 eV, and their lifetimes, which would smooth peaks and dips, are left out.", "A reflectance is a flat surface's at normal incidence, and the colour is that of its mirror reflection in daylight. They and ε are means over polarisations. The film is free-standing and has that mean ε, and the sunlight is AM1.5G. The sphere is far smaller than the wavelength, and a value for a range is a mean over photon energy.", "r²SCAN misplaces the f levels of La, so the transitions from or to them are unreliable.", "The lowest plasmon is taken as the first energy at which ε₁ rises through zero with an ε₂ under 2, or under 5 if that zero is sharp. The strongest peak of energy loss can lie far higher. Over 8 eV ε₁ often grazes zero, so the plasmon can be many eV wide, and another zero could have counted. Its energy hasn't been tested against measurement."], "structure": {"cell": {"a": 5.384, "c": 26.538}, "sites": [["La", "6c", 0, 0, 0.1307], ["La", "6c", 0, 0, 0.3813], ["Mg", "3a", 0, 0, 0], ["Zn", "6c", 0, 0, 0.2602], ["Ga", "3b", 0, 0, 0.5]], "relaxed_in": "r²SCAN", "starting_structure": "a calculated one from the Alexandria database"}, "values": {"unscreened_plasma_energy_of_free_electrons_eV": 2.92, "least_unscreened_plasma_energy_over_polarisations_eV": 2.74, "polarisation_of_plasmon_and_onset": "none, as they are those of the mean ε", "lowest_plasmon_eV": 11.35, "interband_onset_eV": null, "reflectance_percent": {"450 nm": 55, "550 nm": 63, "633 nm": 60, "650 nm": 59}, "permittivity_at_633_nm": {"ε1": -3.8, "ε2": 24}, "interband_ε2": {"0.5 eV": 36, "0.75 eV": 31, "1 eV": 30, "1.25 eV": 31, "1.5 eV": 29, "2 eV": 24, "3 eV": 11, "5 eV": 4.8}, "plasmonic_quality_−ε1/ε2_at_633_nm": 0.16, "colour_CIELAB": {"L*": 83, "a*": -5, "b*": 5, "C*": 7}, "sunlight_absorbed_by_an_opaque_piece_percent": 40, "daylight_through_a_10_nm_film_percent": 21, "width_of_hyperbolic_range_eV": 0.0, "absorption_of_a_small_sphere_in_water_um2_per_um3": {"400 to 700 nm": 18, "700 to 1350 nm": 4.8}, "mean_interband_ε2_from_800_to_2500_nm": 30}, "ground_state": {"method": "r²SCAN", "program": "dft", "energy_above_hull_meV_per_atom": 33, "magnetic_order": "none"}, "notes_on_the_results": {"notes": ["The free electrons' plasma energy is 2.92 eV (3.0 across c and 2.7 along c). The mean ε₁ first rises through zero at 0.77 eV, but with an ε₂ of 33 that is too damped to count as a plasmon. The lowest zero that is sharp, or has little loss, is the plasmon at 11.35 eV.", "Up to 8 eV, the mean ε₂ of the transitions between bands has a local peak of 6.6 at 5.3 eV. It is already over 1 at 0.3 eV, the lowest energy that is looked at, so no onset is given. A clear window, in which it stays under 1 just above the plasmon, is looked for only where the plasmon lies under 5 eV.", "Between 0.5 and 5 eV, a small sphere of it in water absorbs with its most prominent peak at 4.76 eV, where its cross-section for each volume is 102 μm² per μm³ and ε is −2.1 + 4.1i for the polarisation that absorbs most. The sphere's plasmon needs ε₁ near −3.5 and a small ε₂.", "From 1.40 eV to 1.56 eV, ε₁ is negative for one polarisation and positive for another, and that is the widest of several such stretches. But to count as hyperbolic it has to be larger in size than ε₂ in both, and no such range is 0.05 eV wide. Within that stretch it comes nearest at 1.48 eV, where ε is −1.5 + 30i across c and 1.5 + 29i along c."]}, "run_times": {"this_property": ["r²SCAN single point with independent-particle optics (8 atoms, 256 k-points, 157 bands, k·p interpolation between the k-points): 75 s on 4 vCPUs (AMD EPYC)."]}}